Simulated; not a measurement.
{"formula": "Ba2In", "space_group": "I4/mmm", "property": "magnetic ground state among collinear orders", "method": {"name": "r²SCAN", "program": "dft", "known_error": "On metals with no moment on V to Ni or in an f shell in our tests, it told rightly whether a magnet has a net moment or is an antiferromagnet in 4 of 7, gave moments to 7 of 18 that have no magnetic order, and made weak magnets' moments several times too large. Its competing phases and elements may have used any of our builds. Put on one zero, their energies agreed within 0.13 meV per atom in nine of ten, but about one magnetic run in fifty ended in another state."}, "notes": ["The moments are spins alone, and a site's is that within a sphere whose radius is about 0.4 of its atom's shortest bond."], "caution": "Some of these results are doubtful; see the notes after them.", "values": {"magnetic_order": "antiferromagnetic", "kind_of_order_is_decided_in_this_method": true, "net_moment_μB_per_formula_unit": 0.0, "site_moments_μB": {"In": [0.24, -0.24]}, "list_of_orders": [{"order": "the ground state's order (spins opposed in all of the In–In pairs at 4.35 Å)", "energy_meV_per_magnetic_atom": -4.8}, {"order": "parallel spins (0.1 μB on In)", "energy_meV_per_magnetic_atom": 0}, {"order": "no moments", "energy_meV_per_magnetic_atom": 3.8}]}, "structure": {"cell": {"a": 4.311, "c": 15.74}, "sites": [["Ba", "4e", 0, 0, 0.3733], ["In", "2a", 0, 0, 0]], "relaxed_in": "r²SCAN", "starting_structure": "a calculated one from the Alexandria database"}, "ground_state": {"method": "r²SCAN", "program": "dft", "energy_above_hull_meV_per_atom": 25}, "notes_on_the_results": {"notes": ["By their coarse meshes of k-points, the list's energies can be several meV off.", "Another structure of this formula, one from the Materials Project in space group Pnma, lies 15 meV per atom below the crystal.", "Spins are opposed in all of the In–In pairs at 4.31 Å and in none at 6.10 Å. The spins form alternating (110) layers, 3.0 Å apart. Only some starts reach its moments, and DFT often gives such a metal moments that the real one lacks, so this one's may not be real.", "This is the lowest state found from seven collinear starts. The list's distances and energies, per In, are from rougher runs with fewer k-points, on the structure relaxed from parallel spins. With the two compared states relaxed and with the full k-points, this state lies 13.1 meV per In below parallel spins."]}}